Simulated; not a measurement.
{"formula": "WMoTe2Se2", "space_group": "P3m1", "property": "relaxed structure and formation energy", "method": {"name": "r²SCAN+rVV10", "program": "our DFT code", "known_error": "On layered crystals in our tests, it missed measured formation enthalpies by 0.08 eV per atom and volumes by 1.9% on average. Its competing phases and elements may have used any of our builds. Put on one zero, their energies agreed within 0.13 meV per atom in nine of ten, but about one magnetic run in fifty ended in another state."}, "notes": ["A learned potential took the relaxation's first steps, and DFT finished it. No distortion of lower symmetry was looked for, except any that an order of spins or orbitals brings, so the crystal may be unstable against one.", "The values with spin–orbit coupling rest on a further run, with no atom moved. All the others leave it out. In our tests on six compounds, our DFT code and VASP differed by 0.01 eV per atom on average in the coupling's effect on the formation energy.", "The hull is built from a list of measured and predicted phases of these elements, in the same method. Most of those were relaxed by a learned potential and then loosely by DFT, which in a few left the potential's cell as it was.", "In our tests the cohesive energies of 22 transition metals missed by 0.4 eV per atom on average, and a compound carries its elements' errors in proportion.", "A label such as W1 counts that element's sites, in the structure's order.", "The formation energy is relative to bcc W, bcc Mo, trigonal Te and trigonal Se.", "Its two gaps alone don't show whether spin–orbit coupling has inverted the bands.", "With spin–orbit coupling a gap in r²SCAN+rVV10 is usually too narrow, unless the bands are inverted, so it needn't be nearer the real one than the gap without."], "caution": "Some of these results are doubtful; see the notes after them.", "structure": {"cell": {"a": 3.415, "c": 27.351}, "sites": [["W", "1a", 0, 0, 0], ["W", "1b", "1/3", "2/3", 0.2505], ["Mo", "1a", 0, 0, 0.5], ["Mo", "1b", "1/3", "2/3", 0.7495], ["Te", "1a", 0, 0, 0.1829], ["Te", "1a", 0, 0, 0.3181], ["Te", "1a", 0, 0, 0.6821], ["Te", "1a", 0, 0, 0.8169], ["Se", "1b", "1/3", "2/3", 0.0595], ["Se", "1b", "1/3", "2/3", 0.4407], ["Se", "1b", "1/3", "2/3", 0.5593], ["Se", "1b", "1/3", "2/3", 0.9405]], "relaxed_in": "r²SCAN+rVV10", "before_relaxation": {"source": "a calculated one from the Alexandria database", "space_group": "P3m1", "cell": {"a": 3.435, "c": 29.092}, "sites": [["W", "1a", 0, 0, 0], ["W", "1b", "1/3", "2/3", 0.2532], ["Mo", "1a", 0, 0, 0.5018], ["Mo", "1b", "1/3", "2/3", 0.7495], ["Te", "1a", 0, 0, 0.189], ["Te", "1a", 0, 0, 0.3174], ["Te", "1a", 0, 0, 0.6857], ["Te", "1a", 0, 0, 0.8133], ["Se", "1b", "1/3", "2/3", 0.0565], ["Se", "1b", "1/3", "2/3", 0.4455], ["Se", "1b", "1/3", "2/3", 0.558], ["Se", "1b", "1/3", "2/3", 0.9435]]}}, "values": {"formation_energy_eV_per_atom": -0.407, "energy_above_hull_meV_per_atom": 53, "cohesive_energy_eV_per_atom": 4.54, "band_gap_eV": 0.42, "gap_is_direct": true, "least_direct_gap_eV": 0.42, "density_g_per_cm3": 8.33, "volume_Å3_per_atom": 23.02, "magnetic_order": "none", "formation_energy_with_spin_orbit_eV_per_atom": -0.391, "band_gap_with_spin_orbit_eV": 0.18, "least_direct_gap_with_spin_orbit_eV": 0.18, "dimensions_of_bonding": 2, "is_polar": true, "nearest_neighbours_Å": {"Mo–Se": 2.55, "W–Se": 2.56, "Mo–Te": 2.7, "W–Te": 2.7}, "neighbours": {"W1": "6 Se at 2.56 Å and 6 W at 3.42 Å [WSe₆ trigonal prism]", "W2": "6 Te at 2.70 Å and 6 W at 3.42 Å [WTe₆ trigonal prism]", "Mo1": "6 Se at 2.55 Å [MoSe₆ trigonal prism]", "Mo2": "6 Te at 2.70 Å [MoTe₆ trigonal prism]", "Te1 and Te2": "3 W at 2.70 Å", "Te3 and Te4": "3 Mo at 2.70 Å", "Se1 and Se4": "3 W at 2.56 Å", "Se2 and Se3": "3 Mo at 2.55 Å"}, "shortest_distances_of_other_pairs_Å": {"Mo–Mo": 3.42}, "lowest_mixture_of_other_formulas": [{"formula": "MoTe2", "space_group": "P6_3/mmc", "share_of_atoms": 0.5, "formation_energy_eV_per_atom": -0.306, "structure_is_from": "the Materials Project"}, {"formula": "WSe2", "space_group": "P6_3/mmc", "share_of_atoms": 0.5, "formation_energy_eV_per_atom": -0.614, "structure_is_from": "the Materials Project"}], "energy_above_that_mixture_meV_per_atom": 53}, "notes_on_the_results": {"notes": ["With a gap as narrow as this crystal's, r²SCAN+rVV10 can put the wrong valley lowest, as it does in Ge.", "Through its 6 Se, W1 shares edges with 6 W. Through its 6 Te, W2 shares edges with 6 W. Through its 6 Se, Mo1 shares edges with 6 Mo. Through its 6 Te, Mo2 shares edges with 6 Mo.", "The strongest bonds, judged by their lengths, form layers, and the shortest contact between those is Te–Se at 3.89 Å.", "Another structure of this formula, one from the Materials Project in space group P-3m1, lies 18 meV per atom below the crystal. That structure has a formation energy of −0.425 eV per atom and 23.0 Å³ per atom, and is listed with 12 atoms in its primitive cell. On its own mesh of k-points, that structure's gap is 0.7 eV in r²SCAN+rVV10 (a full calculation, which looks between those k-points, may find it up to 1 eV narrower, or closed).", "No moments survive from a start with parallel spins.", "The band gap is direct, at K.", "In r²SCAN+rVV10, a gap as narrow as this crystal's is often half the real one, or less."]}, "run_times": {"relaxation_and_ground_state": ["The learned potential PET-MAD, first guess at the structure, which DFT may not use (12 atoms): 15 s on 4 vCPUs (AMD EPYC).", "Our DFT code, r²SCAN+rVV10 single point, 2 runs (12 atoms): 19 s (64 k-points) and 32 s (49 k-points, spin-polarised) on 4 vCPUs (Intel Xeon).", "Our DFT code, r²SCAN+rVV10 single point (12 atoms, 288 k-points): 13 s on 16 vCPUs (Intel Xeon).", "Our DFT code, r²SCAN+rVV10 relaxation, 3 runs (12 atoms): from 5 s (144 k-points, 2 steps) to 25 s (144 k-points, 5 steps) on 16 vCPUs, summing to 41 s.", "Our DFT code, r²SCAN+rVV10 single point with band energies, 2 runs (12 atoms, 144 k-points): 17 s (bands at 23 k-points) and 35 s (bands at 65 k-points) on 16 vCPUs (Intel Xeon).", "Our DFT code, r²SCAN+rVV10+SOC single point with band energies, 2 runs (12 atoms, 64 k-points): 8 s (bands at 8 k-points) and 26 s (with a search for the band edges over many further k-points) on 16 vCPUs.", "Together these used 42 vCPU-minutes."]}}